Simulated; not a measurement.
{"formula": "Y2Cu2Ga3", "space_group": "C2/m", "property": "orbital make-up of the electronic states", "method": {"name": "r²SCAN, with Löwdin's projections of the states", "program": "our DFT code", "known_error": "In our tests on 61 crystals, our DFT code and VASP agreed within 0.05 eV on a centre and 1 point on a share nine times in ten, but another choice of orbitals often changes a share by 10 to 60% of itself, and typically moves a centre by 0.1 eV, or by 0.3 for an early metal's d and 0.7 for a metal's p."}, "notes": ["Our DFT code projects the states on free atoms' orbitals, made orthogonal by Löwdin's method, and our own script averages over energy, so counts and shares are approximate.", "A shell's centre is the mean energy of the middle 80% of its filled states, over all its element's atoms, and its marks are the means around their 10% and 90% points. Its count includes its share of the bonds, so a formally empty shell has one too.", "Energies are from the Fermi level, and states are counted down to −12 eV, or −17 for Y 4d, Ga 4s and Ga 4p. A shell may have gaps between its marks, so its centre is a mean and needn't be a level. Weight in a distant band can pull a mark far out, and the centre too.", "Densities of states are of both spins, and are converged to about 5%, except beside narrow peaks and in dips. Those at the Fermi level are averaged over about 0.1 eV, so beside a steep edge they take in its tail.", "The rest of the states lies in shells that aren't named, such as most elements' outer s, or in no orbital, as between the atoms. Most metals' empty p shells aren't projected on, so their neighbours' counts and shares take in part of that weight.", "The d shell of Y is wide enough to take in part of the neighbours' states, so its weight in the filled states and at the Fermi level can be too high."], "values": {"filled_shells": {"Y 4d": {"electrons_per_atom": 2.1, "centre_eV": -2.05, "lower_mark_eV": -6.3, "upper_mark_eV": -0.3}, "Cu 3d": {"electrons_per_atom": 9.7, "centre_eV": -3.35, "lower_mark_eV": -3.9, "upper_mark_eV": -2.6}, "Ga 4s": {"electrons_per_atom": 1.1, "centre_eV": -6.73, "lower_mark_eV": -9.2, "upper_mark_eV": -2.1}, "Ga 4p": {"electrons_per_atom": 2.5, "centre_eV": -2.89, "lower_mark_eV": -6.9, "upper_mark_eV": -0.5}}, "states_at_the_fermi_level_per_eV_per_atom": 0.39, "mean_states_per_eV_per_atom_in_ranges_from_the_fermi_level": {"−1.5 to 0 eV": 0.56, "−0.3 to 0 eV": 0.5, "0 to 0.3 eV": 0.39, "0 to 1.5 eV": 0.38}, "shares_at_the_fermi_level_percent": {"Y 4d": 46, "Ga 4p": 35, "Cu 3d": 7, "Ga 4s": 3, "the rest": 9}, "states_at_the_fermi_level_per_eV_per_atom_of_its_element": {"Y 4d": 0.63, "Cu 3d": 0.1, "Ga 4s": 0.024, "Ga 4p": 0.32}}, "structure": {"cell": {"a": 10.23, "b": 4.185, "c": 6.521, "beta": 114.75}, "sites": [["Y", "4i", 0.3498, 0, 0.2227], ["Cu", "4i", 0.3561, 0, 0.7542], ["Ga", "2a", 0, 0, 0], ["Ga", "4i", 0.1056, 0, 0.4333]], "relaxed_in": "r²SCAN", "starting_structure": "a calculated one from the Alexandria database"}, "ground_state": {"method": "r²SCAN", "program": "our DFT code", "energy_above_hull_meV_per_atom": 75, "magnetic_order": "none"}, "notes_on_the_results": {"notes": ["Within 1.5 eV of the Fermi level the density of states, per eV and atom and averaged over about 0.1 eV, is highest (0.67) at −0.85 eV. Within 1.5 eV of the Fermi level it is lowest (0.32) at +0.65 eV.", "The remaining notes are on the crystal's structure and ground state.", "Another structure of this formula, one from Alexandria in space group Cmcm, lies 41 meV per atom below the crystal."]}, "run_times": {"this_property": ["Our DFT code, r²SCAN single point with density of states (7 atoms, 486 k-points, 3,179-point k-mesh for the density of states): 54 s on 16 vCPUs (Intel Xeon)."]}}